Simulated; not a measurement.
{"formula": "WMnAl", "space_group": "I4mm", "property": "a calculation that gave no result", "of": {"calculation": "magnetocrystalline anisotropy", "settings": {"functional": "r2SCAN", "self-consistent": false}}, "method": {"name": "magnetocrystalline anisotropy, for the crystal as relaxed in r²SCAN", "program": "dft"}, "caution": "The crystal's structure or ground state is in some doubt; see the notes after the results.", "structure": {"cell": {"a": 2.967, "c": 9.169}, "sites": [["W", "2a", 0, 0, 0], ["Mn", "2a", 0, 0, 0.3536], ["Al", "2a", 0, 0, 0.6911]], "relaxed_in": "r²SCAN", "starting_structure": "a calculated one from the Alexandria database"}, "ground_state": {"method": "r²SCAN", "program": "dft", "energy_above_hull_meV_per_atom": 206, "magnetic_order": "antiferromagnetic"}, "notes_on_the_results": {"notes": ["The anisotropy is not settled, since the spins' response to spin–orbit coupling comes out unstable. An unstable response may be the method's fault, or the calculated collinear order may be no minimum.", "The remaining notes are on the crystal's structure and ground state.", "DFT often gives a metal weak moments that the real one lacks, so this one's may not be real."]}, "run_times": {"this_calculation": ["r²SCAN single point with force-theorem magnetic anisotropy, stopped by an error, 3 runs (12 atoms, 324 k-points, spin-polarised): 64 s to 2.0 min each on 16 vCPUs (AMD EPYC), summing to 4.2 min."]}}